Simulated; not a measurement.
{"formula": "K6MnTe4", "space_group": "P6_3mc", "property": "electric field gradients and quadrupole couplings", "method": {"name": "r²SCAN+rVV10", "program": "dft", "known_error": "In our tests on 74 crystals, none a known magnet or with a U, 83 quadrupole couplings lay typically 10% from the measured ones, but small ones can be far off, and in four salts with nearly degenerate d orbitals Fe's Mössbauer splittings were mostly 1.6 to 3 times too large."}, "notes": ["The gradients are for atoms at rest. Vzz is the tensor's principal value of largest size. A coupling is the size of eQVzz/h, for the isotope's tabulated quadrupole moment Q (Stone, IAEA, INDC(NDS)-0833, 2021). A site's number counts its element's sites in the structure's order.", "Spin–orbit coupling is left out, which can move the gradients at and beside Te. In our tests it moved some heavy elements' by next to nothing, and Bi's in Bi₂Se₃ by over half.", "The gradients are those of the magnetic state, whose order, uneven filling of the orbitals or slight distortion can give a site a gradient or an asymmetry that the structure's symmetry forbids. Where it makes a site's atoms differ, the largest is given. An NQR line leaves out the hyperfine field of that order, which would split it.", "The remaining notes are on the crystal's structure and ground state.", "Without a U, the gap in r²SCAN+rVV10 of a compound with moments on an open d shell can be several times too narrow.", "r²SCAN+rVV10 can choose the wrong magnetic order, or give one to a crystal that really has none."], "caution": "Some of these results are doubtful; see the notes after them.", "structure": {"cell": {"a": 10.932, "c": 8.241}, "sites": [["K", "6c", 0.1481, 0.8519, 0], ["K", "6c", 0.4767, 0.5233, 0.3123], ["Mn", "2b", "1/3", "2/3", 0.6938], ["Te", "2b", "1/3", "2/3", 0.0299], ["Te", "6c", 0.194, 0.806, 0.5916]], "relaxed_in": "r²SCAN+rVV10", "starting_structure": "a measured one from the Crystallography Open Database"}, "values": {"sites": {"K1": {"Vzz_1e21_V_per_m2": -1.43, "asymmetry": 0.95, "isotope": "39K", "quadrupole_coupling_size_MHz": 2.08, "highest_NQR_line_MHz": 1.19}, "K2": {"Vzz_1e21_V_per_m2": -1.2, "asymmetry": 0.3, "isotope": "39K", "quadrupole_coupling_size_MHz": 1.74, "highest_NQR_line_MHz": 0.884}, "Mn": {"Vzz_1e21_V_per_m2": 0.086, "asymmetry": 0.0, "Vzz_axis": "along c (towards a neighbouring Te)", "isotope": "55Mn", "quadrupole_coupling_size_MHz": 0.684, "highest_NQR_line_MHz": 0.205}, "Te1": {"Vzz_1e21_V_per_m2": 6.58, "asymmetry": 0.0}, "Te2": {"Vzz_1e21_V_per_m2": 10.1, "asymmetry": 0.0}}}, "ground_state": {"method": "r²SCAN+rVV10", "program": "dft", "energy_above_hull_meV_per_atom": 0, "magnetic_order": "antiferromagnetic"}, "notes_on_the_results": {"notes": ["By Löwdin's projections, Mn's d orbitals hold 5.38 electrons, and dxy + dx²−y² − (dxz + dyz)/2 − dz² is 0.00, with z along the axis of Vzz. These counts move charge from anions to cations, so they compare only between sites with like neighbours, and to about 0.03 electron. A positive imbalance makes Vzz more positive, but uneven p orbitals, which aren't counted, often outweigh it.", "Where the asymmetry is near 1, Vzz's sign and axis say little.", "The remaining notes are on the crystal's structure and ground state.", "The spins lie 7.5 Å or more apart and hardly couple, so they would be paramagnetic at all but the lowest temperatures."]}, "run_times": {"this_property": ["r²SCAN+rVV10 single point with electric field gradients (22 atoms, 80 k-points, spin-polarised): 78 s on 16 vCPUs (AMD EPYC).", "r²SCAN+rVV10 single point (22 atoms, 80 k-points, spin-polarised): 2.0 min on 16 vCPUs (AMD EPYC).", "Together these used 53 vCPU-minutes."]}}